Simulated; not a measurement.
{"formula": "V2MoO8", "space_group": "Cmm2", "property": "Seebeck coefficient against doping and temperature", "of": {"carriers": "electrons"}, "method": {"name": "Boltzmann equation at a constant relaxation time, on HSE06's bands with spin–orbit coupling, as our own script fitted them to its levels and r²SCAN's", "program": "The DFT code and BoltzTraP2 26.3.1", "known_error": "In our only tests with gaps over 1 eV in r²SCAN, on three oxides and TiCoSb, whose gaps reach 2.2 eV, it fell short of all 14 measured coefficients, typically by a third. Our checks add no k-points between the lines that a note describes, so a value can occasionally be off by several times what they show, above all where many bands cross near an edge, as in a supercell."}, "notes": ["Each mass is that of one parabolic band with as many electrons and the same conductivity or Seebeck coefficient.", "While one sign of carrier conducts, the coefficient depends on how the relaxation time changes with energy, and not on its length. The second set of values has scattering in proportion to the density of states, which in doped crystals missed measurements by more, nearly always falling short, and sometimes had the wrong sign.", "Doping only moves the Fermi level in the static crystal's bands, which is crude at 10²¹ per cm³. Phonon drag and polarons are left out, and whether the crystal can be so doped or so heated isn't calculated.", "The remaining notes are on the crystal's structure and ground state.", "A real form can lie above another if it is made at high pressure or temperature. DFT can also misrank two forms, as r²SCAN puts rutile above anatase, and hcp Co above bcc.", "The gap in r²SCAN+rVV10 is typically 20 to 30% too narrow, by our tests."], "caution": "Some of these results are doubtful; see the notes after them.", "structure": {"cell": {"a": 3.641, "b": 19.144, "c": 4.062}, "sites": [["V", "4e", 0, 0.1878, 0], ["Mo", "2a", 0, 0, 0.0238], ["O", "2a", 0, 0, 0.6062], ["O", "2b", 0, 0.5, 0.1215], ["O", "4e", 0, 0.0978, 0.0993], ["O", "4e", 0, 0.1869, 0.6101], ["O", "4e", 0, 0.291, 0.0839]], "relaxed_in": "r²SCAN+rVV10", "starting_structure": "a calculated one from the Materials Project"}, "values": {"net_doping_per_cm3": [1e+18, 1e+19, 1e+20, 1e+21], "seebeck_coefficient_microvolt_per_K": {"300 K": [-550, -354, -175, -69], "600 K": [-663, -465, -274, -112], "900 K": [-717, -519, -323, -139]}, "seebeck_coefficient_with_scattering_by_density_of_states_microvolt_per_K": {"300 K": [-483, -287, -108, -44], "600 K": [-592, -394, -207, -104], "900 K": [-673, -475, -285, -145]}, "seebeck_coefficient_by_axis_microvolt_per_K": {"a": {"300 K": [-559, -363, -186, -77], "600 K": [-677, -480, -288, -120], "900 K": [-728, -530, -334, -145]}, "b": {"300 K": [-520, -322, -133, 61], "600 K": [-582, -383, -185, 33], "900 K": [-614, -416, -216, 3]}, "c": {"300 K": [-532, -336, -152, -2], "600 K": [-610, -412, -216, -23], "900 K": [-644, -446, -247, -42]}}, "conductivity_over_relaxation_time_1e18_per_ohm_m_s": {"300 K": [0.026, 0.25, 2.4, 17], "600 K": [0.021, 0.21, 2.0, 16], "900 K": [0.018, 0.18, 1.8, 16]}, "conductivity_over_relaxation_time_by_axis_1e18_per_ohm_m_s": {"a": {"300 K": [0.058, 0.58, 5.6, 47], "600 K": [0.051, 0.51, 5.1, 46], "900 K": [0.048, 0.48, 4.8, 45]}, "b": {"300 K": [0.013, 0.13, 1.1, 2.0], "600 K": [0.0069, 0.068, 0.6, 1.7], "900 K": [0.0039, 0.039, 0.35, 1.3]}, "c": {"300 K": [0.0054, 0.054, 0.47, 1.9], "600 K": [0.0033, 0.033, 0.3, 1.4], "900 K": [0.0022, 0.021, 0.2, 1.1]}}, "fermi_level_above_the_conduction_band_bottom_eV": {"300 K": [-0.1, -0.04, 0.03, 0.17], "600 K": [-0.27, -0.15, -0.02, 0.15], "900 K": [-0.46, -0.28, -0.09, 0.13]}, "conductivity_mass_in_electron_masses": {"300 K": [1.1, 1.1, 1.2, 1.7], "600 K": [1.4, 1.4, 1.4, 1.7], "900 K": [1.6, 1.6, 1.6, 1.8]}, "seebeck_mass_in_electron_masses": {"300 K": [1.6, 1.6, 1.7, 2.4], "600 K": [1.9, 1.9, 1.9, 2.1], "900 K": [1.9, 1.9, 1.9, 1.8]}, "highest_power_factor_over_relaxation_time_1e10_W_per_m_K2_s": {"300 K": 8.3, "600 K": 22, "900 K": 31}, "doping_at_that_power_factor_per_cm3": {"300 K": 6e+20, "600 K": 6e+20, "900 K": 7e+20}, "seebeck_coefficient_at_that_power_factor_microvolt_per_K": {"300 K": -87, "600 K": -146, "900 K": -168}, "with_a_coefficient_of_at_least_100_microvolt_per_K": {"highest_power_factor_over_relaxation_time_1e10_W_per_m_K2_s": {"300 K": 8.3}, "doping_at_that_power_factor_per_cm3": {"300 K": 4e+20}, "seebeck_coefficient_at_that_power_factor_microvolt_per_K": {"300 K": -101}}, "gap_of_these_bands_eV": 2.12}, "ground_state": {"method": "r²SCAN+rVV10", "program": "dft", "energy_above_hull_meV_per_atom": 44, "magnetic_order": "none"}, "notes_on_the_results": {"notes": ["The bands are r²SCAN's, corrected by a fit to HSE06's own levels at 46 k-points. Near the edges the fit misses a point that is left out of it by about 7 meV, on average.", "The bands have a gap of 2.12 eV, against a gap of 1.17 eV in r²SCAN with spin–orbit coupling.", "Within 0.3 eV of their bottom, the conduction bands have minima at Γ (one valley).", "The sums count the calculated bands' states within 1.2 eV of the band edges, with BoltzTraP2's limit on the Fermi function's argument (fd._FD_XMAX) set to 60. For the second set, our script finds the mean squared velocity at each energy in bins of 0.005 meV, on up to eight randomly shifted k-meshes.", "BoltzTraP2 interpolated the bands from 372 k-points that symmetry leaves distinct, and misses further points near the edges by about 1 meV. The crystal's lattice planes lie up to 9.6 Å apart, so each k-point near a band edge was put on a line of 16 across the zone, at right angles to those planes. As a check, the sums were repeated with lines of half as many, and with a Fourier series that is smoother from one line to the next, each time with other random shifts. That changes the given tables of Seebeck coefficients and conductivities by 1% or less, with a coefficient's size taken as at least 86 μV/K and at most 500.", "The values without an axis are for grains of all orientations side by side. It can conduct under 5% as well along b and along c as it does at best, so the coefficient there is of little use.", "The highest power factor is sought among the dopings of 10¹⁷ to 10²¹ per cm³ that give the coefficient the carriers' own sign, and leave the Fermi level within 0.5 eV of the gap. At 300 K its coefficient is under 100 μV/K in size, so the carriers' own conduction of heat would leave a poor thermoelectric.", "The remaining notes are on the crystal's structure and ground state.", "Another structure of this formula, one from the Materials Project in space group Cm, lies 17 meV per atom below the crystal."]}, "run_times": {"this_property": ["r²SCAN single point (11 atoms, 80 k-points): 5 s on 4 vCPUs (Intel Xeon 6975P-C).", "r²SCAN single point (11 atoms, 320 k-points): 5 s on 16 vCPUs (AMD EPYC).", "r²SCAN single point with band energies, 3 runs (11 atoms, 80 k-points): from 8 s (bands at 13 k-points) to 12 s (bands at 96 k-points) on 4 vCPUs, summing to 31 s.", "r²SCAN+SOC single point with band energies, 6 runs (11 atoms, 80 k-points): from 10 s (bands at 9 k-points) to 46 s (bands at 122 k-points) on 16 vCPUs, summing to 2.4 min.", "Gaussian-process model of a hybrid's correction to the bands, 3 runs: 2 to 3 s each on 4 vCPUs (AMD EPYC), summing to 7 s.", "HSE06+SOC single point with band energies, 2 runs (11 atoms, 36 k-points, light settings): 82 s (bands at 15 k-points) and 1.9 min (bands at 19 k-points) on 16 vCPUs (AMD EPYC).", "BoltzTraP2, band interpolation and Boltzmann transport, 3 runs (11 atoms, 16 bands): from 25 s (198 irreducible k-points) to 31 s (372 irreducible k-points) on 4 vCPUs (AMD EPYC), summing to 83 s.", "BoltzTraP2, band interpolation and search for valleys (11 atoms, 16 bands, 135 irreducible k-points): 4 s on 4 vCPUs (AMD EPYC).", "Together these used 1.7 vCPU-hours."]}}